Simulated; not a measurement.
{"formula": "Cu2MgSnTe4", "space_group": "I-42m", "property": "large polarons", "method": {"name": "r²SCAN+rVV10, by Fröhlich's model and Feynman's solution of it, from the band masses, the Born charges and the vibrations at Γ, with the response to a field in r²SCAN", "program": "dft", "known_error": "In our tests on six simple semiconductors and halides, the electrons' coupling lay within 20% of the value that follows from measurements in five (listed by Devreese, arXiv:cond-mat/0004497) and was half of it in CuCl (whose measured phonon we took from memory), and holes, edges of d or f bands and compounds of Pb, Bi or Po weren't tested."}, "notes": ["Spin–orbit coupling is left out. Where an edge is made of the levels of Sn or Te, other than s levels, it can change that carrier's mass severalfold, and the other values change with the mass.", "Masses are in electron masses, at the polar phonons' energy from each band edge, and α is the Fröhlich coupling. The model leaves out short-range forces, which can trap a carrier whatever its α.", "Here k is in the reciprocal vectors of the cell that is given.", "The remaining notes are on the crystal's structure and ground state.", "The ground state's two gaps alone don't show whether spin–orbit coupling has inverted the bands.", "r²SCAN+rVV10 puts Cu's and Ag's filled d levels too high, so such a compound's gap is typically 0.6 to 1.1 eV too narrow, and can close.", "With spin–orbit coupling a gap in r²SCAN+rVV10 is usually too narrow, unless the bands are inverted, so it needn't be nearer the real one than the gap without."], "caution": "Some of these results are doubtful; see the notes after them.", "structure": {"cell": {"a": 6.197, "c": 12.299}, "sites": [["Cu", "4d", 0, 0.5, 0.25], ["Mg", "2a", 0, 0, 0], ["Sn", "2b", 0, 0, 0.5], ["Te", "8i", 0.2497, 0.2497, 0.1405]], "relaxed_in": "r²SCAN+rVV10", "starting_structure": "a calculated one from the Open Quantum Materials Database"}, "values": {"electron_frohlich_coupling": null, "electron_polaron_binding_meV": null, "electron_polaron_mass_m_e": null, "hole_frohlich_coupling": 0.192, "hole_polaron_binding_meV": 4.7, "hole_polaron_mass_m_e": 0.56, "mean_longitudinal_polar_phonon_meV": 24}, "ground_state": {"method": "r²SCAN+rVV10", "program": "dft", "energy_above_hull_meV_per_atom": 28, "magnetic_order": "none"}, "notes_on_the_results": {"notes": ["ε∞ is 11.78 and ε₀ is 13.5, and 1/ε∞ − 1/ε₀, as a mean over directions, is 0.0109. The longitudinal polar modes that screen most lie between 17 and 34 meV.", "Electrons, at Γ: the conductivity mass is 0.088, and α uses ⟨√m⟩² = 0.083. Summed over the polar modes, α is 0.08, and with a mean phonon of 24 meV the length √(ħ/2mω) is 43.6 Å. The polaron is bound by 1.8 meV, and its mass is 0.089. None of these numbers for the electrons counts as a value, since in r²SCAN+rVV10 another valley at the zone-boundary point k = (0.5, 0.5, 0), or a flat stretch of the band, lies within 0.05 eV of their edge, and the model leaves that out.", "Holes, at Γ: the conductivity mass is 0.54, and α uses ⟨√m⟩² = 0.53, over 3 bands. Summed over the polar modes, α is 0.19, and with a mean phonon of 24 meV the length √(ħ/2mω) is 17.2 Å. The polaron is bound by 4.7 meV, and its mass is 0.56. By direction and band, the masses run from about 0.067 to 2.3 or more, so one mass stands for them only roughly.", "Each band within 0.12 eV of an edge is calculated out to 0.4 Å⁻¹ from it, and interpolated smoothly between the calculated directions. The conductivity mass is from the carriers' mean squared speed in those bands, by Boltzmann's weights. Their kT is set to two fifths of the phonons' energy, so that a parabolic band's current would be carried at that energy.", "For the coupling and the range of masses, a band is taken as a parabola in each direction, which understates α and the polaron's mass where it flattens further out. Where it doesn't reach the phonons' energy, the parabola is fitted where it comes nearest to that, and is rough. In the coupling, a split-off band counts by its Boltzmann factor at 300 K, or is left out if it's over 0.04 eV away and flat in some direction. A polaron's mass is the conductivity mass times the factor that Feynman's whole solution gives for the ellipsoid that best fits its band.", "With so narrow a calculated gap, ε∞ and a light band's mass can be far off, and the polarons' values with them.", "Spin–orbit coupling may invert the bands, and these values, which leave it out, could then be far off."]}, "run_times": {"this_property": ["r²SCAN+rVV10 finite-difference Γ-point phonons with their ground state (8 atoms, 144 k-points): 61 s on 16 vCPUs (AMD EPYC).", "r²SCAN DFPT permittivity and Born charges with their ground state (8 atoms, 144 k-points, 10×10×10 k-mesh for the density and further k-points of its own for the field's response): 90 s on 16 vCPUs (AMD EPYC).", "r²SCAN+rVV10 single point with band energies, 4 runs (8 atoms, 5×5×5 k-mesh): from 8 s (bands at 4 k-points) to 36 s (bands at 169 k-points) on 4 vCPUs, summing to 71 s.", "Together these used 45 vCPU-minutes."]}}